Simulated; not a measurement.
{"formula": "VNi4Pt4", "space_group": "I4/mmm", "property": "magnetic ground state among collinear orders", "method": {"name": "r²SCAN", "program": "dft", "known_error": "On metals of V to Ni other than oxides and halides in our tests, it told rightly whether a magnet has a net moment or is an antiferromagnet in 82 of 96, made strong magnets' net moments 14% too large on average, and gave moments to 13 of 22 that have no magnetic order. Its competing phases and elements may have used any of our builds. Put on one zero, their energies agreed within 0.13 meV per atom in nine of ten, but about one magnetic run in fifty ended in another state."}, "notes": ["The moments are spins alone, and a site's is that within a sphere whose radius is about 0.4 of its atom's shortest bond.", "The values with spin–orbit coupling rest on a further run, with no atom moved and the spins started along c. All the others leave it out.", "Moments that are too large can reverse the polarisation's sign, as they do in iron.", "In our tests r²SCAN made most magnetic metals' net moments too large, a few by over half. A weak moment can be several times too large, and even a large one may not be real."], "caution": "Some of these results are doubtful; see the notes after them.", "structure": {"cell": {"a": 7.867, "c": 3.765}, "sites": [["V", "2a", 0, 0, 0], ["Ni", "8h", 0.341, 0.341, 0], ["Pt", "8i", 0.3183, 0, 0]], "relaxed_in": "r²SCAN", "starting_structure": "a calculated one, made by putting other elements into a structure from the Materials Project or the Crystallography Open Database and relaxing it with the learned potential PET-OMat"}, "values": {"magnetic_order": "ferrimagnetic", "kind_of_order_is_decided_in_this_method": true, "net_moment_μB_per_formula_unit": 2.49, "magnetisation_T": 0.25, "site_moments_μB": {"V": -0.38, "Ni": 0.63, "Pt": 0.16}, "spin_polarisation_at_fermi_level_percent": -54, "with_spin_orbit": {"sizes_of_spin_moments_μB": {"V": 0.33, "Ni": 0.61, "Pt": 0.17}, "net_spin_moment_μB_per_formula_unit": 2.55}, "without_it_on_the_same_k_points": {"sizes_of_spin_moments_μB": {"V": 0.37, "Ni": 0.66, "Pt": 0.19}, "net_spin_moment_μB_per_formula_unit": 2.74}, "list_of_orders": [{"order": "the ground state's order (spins opposed in none of the Ni–Ni pairs at 2.50 Å, all of the Ni–V pairs at 2.58 Å and none of the Ni–Ni pairs at 2.76 Å)", "energy_meV_per_magnetic_atom": 0}, {"order": "spins opposed in none of the Ni–Ni pairs at 2.50 Å, all of the Ni–V pairs at 2.58 Å and all of the Ni–Ni pairs at 2.76 Å (0.2 μB on V)", "energy_meV_per_magnetic_atom": 10.7}, {"order": "spins opposed in all of the Ni–Ni pairs at 2.50 Å and all at 2.76 Å (no moment on V and 0.4 μB on Ni)", "energy_meV_per_magnetic_atom": 18.9}]}, "ground_state": {"method": "r²SCAN", "program": "dft", "energy_above_hull_meV_per_atom": 5}, "notes_on_the_results": {"notes": ["By their coarse meshes of k-points, the list's energies can be several meV off.", "The polarisation is averaged over about 0.1 eV, and is negative since it favours the minority spin.", "Spins are parallel out to 2.50 Å, and opposed in all of the Ni–V pairs at 2.58 Å and in none of the Ni–Ni pairs at 2.76 Å.", "This is the lowest state found from 13 collinear starts. The list's distances and energies, per V or Ni atom, are from rougher runs with fewer k-points, on the structure relaxed from parallel spins. Some spins of a parallel start turned over by themselves, so there is no relaxed parallel state to compare with. The list leaves out further states, from +22 up."]}}